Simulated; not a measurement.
{"formula": "AgAuZn4", "space_group": "C2/m", "property": "Mössbauer parameters", "of": {"nucleus": "197Au"}, "method": {"name": "r²SCAN", "program": "dft", "known_error": "Those of linear gold(I) were 11 to 38% too small, and those of square-planar gold(III) up to 1.9 mm/s off, most of all where the measured one is near zero."}, "notes": ["Spin–orbit coupling is left out, which can move the gradients at and beside Au. In our tests it moved some heavy elements' by next to nothing, and Bi's in Bi₂Se₃ by over half."], "caution": "The crystal's structure or ground state is in some doubt; see the notes after the results.", "values": {"sites": {"Au": {"isomer_shift_mm_per_s": null, "quadrupole_splitting_mm_per_s": 0.97, "Vzz_1e21_V_per_m2": 8.98, "asymmetry": 0.3, "Vzz_axis": "at 50° to its shortest bond (to Zn)"}}}, "structure": {"cell": {"a": 11.264, "b": 2.888, "c": 5.77, "beta": 104.86}, "sites": [["Ag", "2a", 0, 0, 0], ["Au", "2c", 0, 0, 0.5], ["Zn", "4i", 0.3267, 0, 0.1651], ["Zn", "4i", 0.329, 0, 0.6626]], "relaxed_in": "r²SCAN", "starting_structure": "a calculated one from the Alexandria database"}, "ground_state": {"method": "r²SCAN", "program": "dft", "energy_above_hull_meV_per_atom": 64, "magnetic_order": "none"}, "notes_on_the_results": {"notes": ["The parameters are for atoms at rest. Velocities are for the γ ray of 77.3 keV. The splitting has the sign of eQVzz, for the ground level's tabulated quadrupole moment Q of +547 mb (Stone, IAEA, INDC(NDS)-0833, 2021).", "At Au the isomer shift comes out as +1.39 mm/s.", "By Löwdin's projections in the DFT code, Au's d orbitals hold 9.78 electrons, and dxy + dx²−y² − (dxz + dyz)/2 − dz² is −0.01, with z along the axis of Vzz. These counts move charge from anions to cations, so they compare only between sites with like neighbours, and to about 0.03 electron. A positive imbalance makes Vzz more positive, but uneven p orbitals, which aren't counted, often outweigh it.", "The isomer shift is against a source in Pt, from the density at the nucleus by a straight line that is fitted to the measured shifts of 12 sites. It misses those by nearly a fifth of their range, so the shift isn't given as a value.", "The remaining notes are on the crystal's structure and ground state.", "Started from a learned potential's guess instead, DFT relaxes the crystal into another form, with space group C2/m and 15.06 Å³ per atom, which is 21 meV per atom lower, and which the energy above the hull doesn't count."]}, "run_times": {"this_property": ["r²SCAN single point with electric field gradients (6 atoms, 4,320 k-points): 59 s on 4 vCPUs (Intel Xeon).", "r²SCAN single point with electric field gradients on a coarser k-mesh as a check (6 atoms, 2,112 k-points): 74 s on 4 vCPUs (Intel Xeon).", "r²SCAN single point (6 atoms, 972 k-points): 61 s on 4 vCPUs (Intel Xeon).", "Together these used 13 vCPU-minutes."]}}